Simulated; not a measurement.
{"formula": "Ba3Fe3NbSi2O14", "space_group": "P321", "property": "pair of antisites", "of": {"defect": "Fe and Si on each other's sites", "charge": 0}, "method": {"name": "r²SCAN+U (U = 2.5 eV on Fe) supercell, relaxed in a fixed cell", "program": "dft", "known_error": "It wasn't checked against measurement; in our tests larger cells changed it by up to 0.52 eV, and may change it by more where the two atoms aren't neighbours or leave their sites."}, "notes": ["Only the neutral defect was calculated, though in a crystal with a gap a charged one may cost less.", "The remaining notes are on the crystal's structure and ground state.", "In our tests on oxides, the gap in r²SCAN with a U missed measured ones by 0.5 eV on average, and was about as often too wide as too narrow.", "r²SCAN+U can choose the wrong magnetic order, or give one to a crystal that really has none."], "caution": "Some of these results are doubtful; see the notes after them.", "values": {"energy_to_exchange_two_nearby_atoms_eV": 0.67}, "structure": {"cell": {"a": 8.577, "c": 5.249}, "sites": [["Ba", "3e", 0.4317, 0, 0], ["Fe", "3f", 0.7478, 0, 0.5], ["Nb", "1a", 0, 0, 0], ["Si", "2d", "1/3", "2/3", 0.5234], ["O", "2d", "1/3", "2/3", 0.2191], ["O", "6g", 0.1006, 0.2158, 0.224], ["O", "6g", 0.1769, 0.7016, 0.6476]], "relaxed_in": "r²SCAN+U (U = 2.5 eV on Fe)", "starting_structure": "a calculated one from the Materials Project"}, "ground_state": {"method": "r²SCAN+U", "program": "dft", "energy_above_hull_meV_per_atom": 3, "magnetic_order": "ferrimagnetic", "kind_of_order_is_decided_in_this_method": false}, "notes_on_the_results": {"notes": ["Two nearby atoms of unlike elements, from among Ba, Fe, Nb and Si, were exchanged in a ferrimagnetic supercell of 69 atoms that repeats every 10.1 Å, and all atoms were relaxed in the fixed cell.", "The cheapest pair is Fe–Si (3.27 Å), whose exchange takes 0.67 eV.", "The mean distance to the atoms that were nearest to each site goes from 1.89 to 1.65 Å with Si on Fe's site (4 O) and from 1.64 to 1.87 Å with Fe on Si's site (4 O). The only distance that shortens by 0.4 Å or more, to under 3.6 Å, is O–O, from 3.37 to 2.79 Å.", "The exchanged atoms' moments: Fe −3.6 μB, against −3.8 on its own site. Each is counted in a sphere whose size follows the atom's shortest bond, so part of a change can come from that. The crystal's gap in r²SCAN+U is 2.92 eV, and the swap leaves 1.0 electrons in it, about 0.4 eV above the valence band. Further filled levels lie up to about 0.2 eV above the valence band.", "With a U, electrons can settle in several states. Those beside the swap weren't fully searched, and no start moved an electron between atoms, so a lower state may have been missed.", "A learned potential (PET-OMat) gave DFT its first guesses, and found no other low minimum by pushing the atoms around this pair, leaving aside any in which it goes back. Also relaxed: Fe–Nb (3.40 Å), 0.12 eV higher; another Fe–Si (3.27 Å), 0.13 eV higher; another Fe–Nb (3.40 Å), 0.19 eV higher; Nb–Si (5.55 Å), 1.62 eV higher; another Nb–Si (5.55 Å), 1.64 eV higher. Further pairs were relaxed only with that potential, which puts Ba–Fe (3.77 Å), another Ba–Fe (3.77 Å), Ba–Fe (4.16 Å) and 8 more higher, though it can misrank them.", "The remaining notes are on the crystal's structure and ground state.", "The magnetic order is undecided, since most of the net moment is that of Fe spins, alone or in chains or layers, on which the other spins' couplings largely cancel, and no order was obtained that differs only in that these alternate.", "A non-collinear magnetic order, of which none was calculated, is likely to be lower."]}, "run_times": {"this_property": ["The learned potential PET-OMat, relaxations of a supercell with an antisite pair (69 atoms, 17 defect positions): 2.7 min on 16 vCPUs (AMD EPYC).", "r²SCAN+U relaxation in a fixed cell, 5 runs (69 atoms, 2×2×2 k-mesh, spin-polarised): from 52 s (7 steps) to 82 s (9 steps) on 16 vCPUs, summing to 5.7 min.", "r²SCAN+U relaxation in a fixed cell, 3 runs (69 atoms, 2×2×2 k-mesh, spin-polarised): from 6 s (6 steps) to 7 s (7 steps) on one H100 GPU, summing to 20 s.", "r²SCAN+U single point, 12 runs (spin-polarised): from 43 s (23 atoms, 24 k-points) to 4.2 min (69 atoms, 2×2×2 k-mesh) on 4 vCPUs, summing to 27 min.", "r²SCAN+U single point, 4 runs (69 atoms, spin-polarised): from 4 s (2×2×2 k-mesh) to 7 s (3×3×3 k-mesh) on one H100 GPU, summing to 22 s.", "r²SCAN+U single point (69 atoms, 3×3×3 k-mesh, spin-polarised): 88 s on 16 vCPUs (AMD EPYC).", "Together these used 4.4 vCPU-hours and 42 s of an H100.", "Its runs, timed or not, include those on the perfect crystal."]}}